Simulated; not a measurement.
{"formula": "C6H5N3O4", "space_group": "P-1", "property": "electric field gradients and quadrupole couplings", "method": {"name": "r²SCAN+rVV10", "program": "dft", "known_error": "In our tests on 74 crystals, 83 quadrupole couplings of various elements lay typically 10% from the measured ones, and within 25% four times in five, though small ones can be far off."}, "notes": ["The gradients are for atoms at rest. Vzz is the tensor's principal value of largest size. A coupling is the size of eQVzz/h, for the isotope's tabulated quadrupole moment Q (Stone, IAEA, INDC(NDS)-0833, 2021). A site's number counts its element's sites in the structure's order.", "Our tests had no ²H, and no ¹⁴N in a molecule. Where water or a CH₃, NH₃ or NH₄ group turns, a measured coupling is an average, and can be far smaller.", "The remaining notes are on the crystal's structure and ground state.", "In a crystal of molecules, the gap in r²SCAN+rVV10 was typically 35 to 45% narrower than by G₀W₀ in our tests."], "caution": "Some of these results are doubtful; see the notes after them.", "values": {"sites": {"C1": {"Vzz_1e21_V_per_m2": -2.9, "asymmetry": 0.89}, "C2": {"Vzz_1e21_V_per_m2": 3.48, "asymmetry": 0.29}, "C3": {"Vzz_1e21_V_per_m2": 3.38, "asymmetry": 0.25}, "C4": {"Vzz_1e21_V_per_m2": 2.78, "asymmetry": 0.47}, "C5": {"Vzz_1e21_V_per_m2": 2.53, "asymmetry": 0.34}, "C6": {"Vzz_1e21_V_per_m2": 2.43, "asymmetry": 0.4}, "C7": {"Vzz_1e21_V_per_m2": -3.39, "asymmetry": 0.14}, "C8": {"Vzz_1e21_V_per_m2": -3.34, "asymmetry": 0.19}, "C9": {"Vzz_1e21_V_per_m2": 3.65, "asymmetry": 0.31}, "C10": {"Vzz_1e21_V_per_m2": 2.46, "asymmetry": 0.53}, "C11": {"Vzz_1e21_V_per_m2": -2.89, "asymmetry": 0.88}, "C12": {"Vzz_1e21_V_per_m2": 3.4, "asymmetry": 0.24}, "H1": {"Vzz_1e21_V_per_m2": 2.81, "asymmetry": 0.25, "isotope": "2H", "quadrupole_coupling_size_MHz": 0.195, "highest_NQR_line_MHz": 0.158}, "H2": {"Vzz_1e21_V_per_m2": 2.83, "asymmetry": 0.05, "isotope": "2H", "quadrupole_coupling_size_MHz": 0.195, "highest_NQR_line_MHz": 0.149}, "H3": {"Vzz_1e21_V_per_m2": 2.87, "asymmetry": 0.03, "isotope": "2H", "quadrupole_coupling_size_MHz": 0.198, "highest_NQR_line_MHz": 0.15}, "H4": {"Vzz_1e21_V_per_m2": 2.77, "asymmetry": 0.09, "isotope": "2H", "quadrupole_coupling_size_MHz": 0.191, "highest_NQR_line_MHz": 0.148}, "H5": {"Vzz_1e21_V_per_m2": 2.77, "asymmetry": 0.08, "isotope": "2H", "quadrupole_coupling_size_MHz": 0.191, "highest_NQR_line_MHz": 0.147}, "H6": {"Vzz_1e21_V_per_m2": 2.84, "asymmetry": 0.07, "isotope": "2H", "quadrupole_coupling_size_MHz": 0.196, "highest_NQR_line_MHz": 0.151}, "H7": {"Vzz_1e21_V_per_m2": 2.71, "asymmetry": 0.04, "isotope": "2H", "quadrupole_coupling_size_MHz": 0.187, "highest_NQR_line_MHz": 0.142}, "H8": {"Vzz_1e21_V_per_m2": 2.93, "asymmetry": 0.06, "isotope": "2H", "quadrupole_coupling_size_MHz": 0.202, "highest_NQR_line_MHz": 0.155}, "H9": {"Vzz_1e21_V_per_m2": 2.96, "asymmetry": 0.24, "isotope": "2H", "quadrupole_coupling_size_MHz": 0.204, "highest_NQR_line_MHz": 0.166}, "H10": {"Vzz_1e21_V_per_m2": 2.82, "asymmetry": 0.05, "isotope": "2H", "quadrupole_coupling_size_MHz": 0.195, "highest_NQR_line_MHz": 0.149}, "O1": {"Vzz_1e21_V_per_m2": -20.6, "asymmetry": 0.87, "isotope": "17O", "quadrupole_coupling_size_MHz": 12.8, "highest_NQR_line_MHz": 3.44}, "O2": {"Vzz_1e21_V_per_m2": -22.1, "asymmetry": 0.66, "isotope": "17O", "quadrupole_coupling_size_MHz": 13.7, "highest_NQR_line_MHz": 3.82}, "O3": {"Vzz_1e21_V_per_m2": -21.0, "asymmetry": 0.93, "isotope": "17O", "quadrupole_coupling_size_MHz": 13.0, "highest_NQR_line_MHz": 3.48}, "O4": {"Vzz_1e21_V_per_m2": 20.9, "asymmetry": 0.97, "isotope": "17O", "quadrupole_coupling_size_MHz": 13.0, "highest_NQR_line_MHz": 3.44}, "O5": {"Vzz_1e21_V_per_m2": -22.5, "asymmetry": 0.63, "isotope": "17O", "quadrupole_coupling_size_MHz": 13.9, "highest_NQR_line_MHz": 3.91}, "O6": {"Vzz_1e21_V_per_m2": -20.7, "asymmetry": 0.99, "isotope": "17O", "quadrupole_coupling_size_MHz": 12.8, "highest_NQR_line_MHz": 3.39}, "O7": {"Vzz_1e21_V_per_m2": -20.9, "asymmetry": 0.96, "isotope": "17O", "quadrupole_coupling_size_MHz": 12.9, "highest_NQR_line_MHz": 3.44}, "O8": {"Vzz_1e21_V_per_m2": -20.9, "asymmetry": 0.83, "isotope": "17O", "quadrupole_coupling_size_MHz": 13.0, "highest_NQR_line_MHz": 3.53}, "N1": {"Vzz_1e21_V_per_m2": -2.63, "asymmetry": 0.23, "Vzz_axis": "at 58° to its shortest bond (to O)", "isotope": "14N", "quadrupole_coupling_size_MHz": 1.3, "highest_NQR_line_MHz": 1.05}, "N2": {"Vzz_1e21_V_per_m2": -9.88, "asymmetry": 0.85, "Vzz_axis": "at 87° to the line to its nearest atom, an H", "isotope": "14N", "quadrupole_coupling_size_MHz": 4.88, "highest_NQR_line_MHz": 4.7}, "N3": {"Vzz_1e21_V_per_m2": 1.45, "asymmetry": 0.84, "Vzz_axis": "towards a neighbouring N", "isotope": "14N", "quadrupole_coupling_size_MHz": 0.717, "highest_NQR_line_MHz": 0.689}, "N4": {"Vzz_1e21_V_per_m2": 1.42, "asymmetry": 0.71, "Vzz_axis": "at 63° to its shortest bond (to O)", "isotope": "14N", "quadrupole_coupling_size_MHz": 0.703, "highest_NQR_line_MHz": 0.653}, "N5": {"Vzz_1e21_V_per_m2": -10.2, "asymmetry": 0.82, "Vzz_axis": "at 80° to the line to its nearest atom, an H", "isotope": "14N", "quadrupole_coupling_size_MHz": 5.03, "highest_NQR_line_MHz": 4.79}, "N6": {"Vzz_1e21_V_per_m2": -2.6, "asymmetry": 0.17, "Vzz_axis": "at 59° to its shortest bond (to O)", "isotope": "14N", "quadrupole_coupling_size_MHz": 1.29, "highest_NQR_line_MHz": 1.02}}}, "structure": {"cell": {"a": 6.786, "b": 7.683, "c": 13.756, "alpha": 83.5, "beta": 79.36, "gamma": 82.21}, "sites": [["C", "2i", 0.1437, 0.0145, 0.28], ["C", "2i", 0.169, 0.9874, 0.3789], ["C", "2i", 0.1802, 0.8777, 0.2185], ["C", "2i", 0.2288, 0.8194, 0.4184], ["C", "2i", 0.2423, 0.7101, 0.2573], ["C", "2i", 0.2452, 0.3379, 0.7793], ["C", "2i", 0.26, 0.3266, 0.8802], ["C", "2i", 0.2633, 0.6801, 0.3574], ["C", "2i", 0.2832, 0.188, 0.7292], ["C", "2i", 0.3131, 0.1634, 0.9312], ["C", "2i", 0.3415, 0.0282, 0.7801], ["C", "2i", 0.3569, 0.0142, 0.8801], ["H", "2i", 0.1437, 0.5944, 0.8846], ["H", "2i", 0.1427, 0.0972, 0.4241], ["H", "2i", 0.1581, 0.9015, 0.1421], ["H", "2i", 0.2007, 0.4638, 0.7405], ["H", "2i", 0.2709, 0.6015, 0.2107], ["H", "2i", 0.2513, 0.7972, 0.4946], ["H", "2i", 0.2716, 0.1949, 0.6515], ["H", "2i", 0.3158, 0.1538, 1.0097], ["H", "2i", 0.3862, 0.4173, 0.3384], ["H", "2i", 0.395, 0.8862, 0.918], ["O", "2i", 0.009, 0.204, 0.1613], ["O", "2i", 0.0743, 0.3149, 0.2883], ["O", "2i", 0.184, 0.5143, 0.5482], ["O", "2i", 0.1984, 0.6804, 0.0279], ["O", "2i", 0.3166, 0.8753, 0.6495], ["O", "2i", 0.3242, 0.2661, 0.4899], ["O", "2i", 0.3384, 0.4132, 0.0619], ["O", "2i", 0.4767, 0.7389, 0.7639], ["N", "2i", 0.0729, 0.1894, 0.2413], ["N", "2i", 0.2088, 0.4858, 0.9228], ["N", "2i", 0.2527, 0.5265, 0.0092], ["N", "2i", 0.2746, 0.4263, 0.4815], ["N", "2i", 0.3318, 0.5076, 0.3891], ["N", "2i", 0.3807, 0.8715, 0.7273]], "relaxed_in": "r²SCAN+rVV10", "starting_structure": "a measured one from the Crystallography Open Database"}, "ground_state": {"method": "r²SCAN+rVV10", "program": "dft", "energy_above_hull_meV_per_atom": 564, "magnetic_order": "none"}, "notes_on_the_results": {"notes": ["By Löwdin's projections, N1's p orbital along the axis of Vzz holds 1.13 electrons, and the two across it 1.06 each on average; N2's p orbital along the axis of Vzz holds 1.60 electrons, and the two across it 1.17 each on average; N5's p orbital along the axis of Vzz holds 1.60 electrons, and the two across it 1.17 each on average. These counts move charge from anions to cations, so they compare only between sites with like neighbours, and to about 0.03 electron. In our tests such counts followed large changes of a gradient, but not always those of about 10%.", "Where the asymmetry is near 1, Vzz's sign and axis say little."]}, "run_times": {"this_property": ["r²SCAN+rVV10 single point with electric field gradients (72 atoms, 72 k-points): 61 s on 16 vCPUs (Intel Xeon).", "r²SCAN+rVV10 single point (72 atoms, 72 k-points): 60 s on 16 vCPUs (Intel Xeon).", "Together these used 32 vCPU-minutes."]}}